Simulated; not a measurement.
{"step": "Ir(C2H4)2(Cp)* → Ir(C2H4)(Cp)* + C2H4*", "abbreviations": {"Cp": "cyclopentadienyl, C5H5"}, "face": "Ir(211)", "about": "Part of a network of reactions for the thermal atomic layer deposition of Ir on itself. The slab was cut from the crystal at rev-vdW-DF2's lattice (a = 3.859 Å), and is 8.5 Å thick, with its lowest 50% of atoms held. It has (111) terraces three atoms wide, between (100) steps. In rev-vdW-DF2's tests of this slab with Cl, CO and an adatom, a finer k-mesh than the energies' moved an energy of adsorption by up to 0.008 eV (0.4%), a wider cell (where the site was the same) by 0.009 eV (0.5%), and more held layers by 0.02 eV (1.2%), where the percentages are of those energies' mean size.", "method": "Plane-wave PAW DFT in our DFT code. rev-vdW-DF2 made the structures and vibrations, from starts that learned potentials proposed, and r²SCAN+rVV10, optB88-vdW and RPBE are single points on those structures. optB88-vdW is close kin to rev-vdW-DF2, so their agreement shows little, and RPBE has no dispersion, so it binds large fragments too weakly. A star marks what is adsorbed. Each fragment is alone in its cell on a clean face, where a film that grows is crowded and rough. Energies are electronic, with no zero-point energy unless they say so. The slab is Ir120, with its lowest 60 atoms held, in a cell of 1.82 nm² by 27.5 Å, with a dipole correction. Its k-mesh is 2×2 shifted for structures and 2×2 shifted for energies, which are extrapolated from a Gaussian smearing of 0.2 eV. Each energy had a search for lower electronic states. rev-vdW-DF2's also tested for a magnet, and the other methods have spin only where it found one. Wavenumbers are with the slab held still, so by the reduced mass the stretch of a bond to one of its atoms is too low, by up to about half where that atom is much the lighter. Reactants and products are each at their lowest found, and apart, from runs that aren't among those timed here. For a metal complex that any cycle doses, a whole silane, H2, O2, O3 and N2O, that is only among the forms in which it lands from the gas. Free molecules and solids were relaxed in rev-vdW-DF2 too, in cells and meshes of their own, and each method has one cutoff for them and the slab. Atoms count as bonded within 1.22 times the sum of their covalent radii plus 0.1 Å, and hollows of different stacking aren't told apart.", "search": "The learned potential PET-MAD began 32 scans, and refined the lowest, which it also tried at 24 other places. Another learned potential climbed from 32 copies of the lowest tops. A second search began from a low pose of Ir(C2H4)2(Cp)* that DFT had relaxed. DFT tried 4 of the lowest paths, and a lower one may exist. Moves between sites and conformers are taken to be faster than the step. One calculator jumped between all these structures, which is the likely cause of any warning on its trajectory's energy.", "known_errors": ["Against 15 barriers of small molecules on Ru, Rh, Ir and NiAl, derived from measurements (three are those of functionals that match molecular beams, one of them RPBE), the mean absolute error was 0.41 eV (46% of the mean size) in rev-vdW-DF2, 0.50 (55%) in r²SCAN+rVV10, 0.35 (39%) in optB88-vdW and 0.16 (18%) in RPBE. On average rev-vdW-DF2 put the 7 from the gas 0.56 eV (77%) too low, the 5 splittings on the surface 0.29 eV (31%) too low and the 3 recombinations 0.28 eV (22%) too high. In rev-vdW-DF2, 29 differences between them of over 0.2 eV (0.87 on average) were 58% off, and 86% had the right sign. So rev-vdW-DF2 missed our pass mark (0.2 eV and 25%, with differences under 50% off and 85% right in sign). RPBE met it. Trends between faces are barely tested. No measured case had a halogen, a precursor or a large ligand, or was on Mo or a silicide.", "In all 26 whole reactions that were checked against tabulated enthalpies (of metal halides, carbonyls and RuO₄), all four methods put the way from the gaseous precursor to the film too far uphill, by a mean 1.6 to 1.9 eV a molecule (47% to 57% of the mean size). Their spread doesn't show this error, and how it's shared among the steps is unknown.", "A random 162 steps were searched again on PET-MAD alone, about three times as hard and from another seed. In rev-vdW-DF2 its top was over 0.1 eV lower (about 14% of a typical barrier) in 24, and that much higher in 11. Only 10 of the lower ones were converged saddles that lead to the products, and those were at most 0.5 eV lower.", "As a test of the program alone, VASP made r²SCAN+rVV10 single points on the same structures for 1099 steps of smaller fragments without spin. Its barriers differed from our DFT code's by a mean 0.004 eV (0.6% of their mean size), and by at most 0.03."], "outcome": "On the lowest proposed path DFT couldn't converge this step's saddle, so the barrier is only an estimate, which may be too high or too low. The top is no stationary point: DFT relaxed it with its reacting coordinates held where PET-MAD's path was highest, and with springs on any other bond within the adsorbate that was about to part. Its distances from the slab were held too, as a first relaxation slid away from that point or was otherwise unsound. ", "reaction_energy_eV": {"rev-vdW-DF2": -0.57, "r²SCAN+rVV10": -0.55, "optB88-vdW": -0.59, "RPBE": -0.68, "range": "0.13 eV, 22% of their mean size (0.04 eV without RPBE)", "signs": "agree"}, "in_rev-vdW-DF2": {"apart": {"Ir(C2H4)2(Cp)*": "Ir to 5 Ir; C to 1 Ir (×6); H to 1 Ir", "Ir(C2H4)(Cp)*": "Ir to 5 Ir; C to 1 Ir (×4)", "C2H4*": "C to 1 Ir (×2)"}, "at_the_top": {"bonds_to_the_slab_Å": {"Ir1–Ir(s)": [2.57, 2.63, 2.7, 2.81, 2.91], "C2–Ir(s)": [2.1, 2.49], "C5–Ir(s)": [2.44], "C11–Ir(s)": [2.11], "C14–Ir(s)": [2.21], "C18–Ir(s)": [2.2], "C20–Ir(s)": [2.17], "C22–Ir(s)": [2.18]}, "own_bonds_Å": {"C2–H3": 1.16, "Ir1–C5": 2.35, "C2–C5": 1.48, "Ir1–C8": 2.12, "C8–C11": 1.49, "Ir1–C16": 2.28, "C14–C16": 1.52, "C16–C18": 1.52, "C18–C20": 1.45, "C14–C22": 1.44, "C20–C22": 1.47}, "bader_charge_e": -0.32, "bader_charges_e": {"Ir1": 0.27, "C2": -0.18, "C5": -0.14, "C8": -0.1, "C11": -0.12, "C14": -0.09, "C16": -0.11, "C18": -0.09, "C20": -0.1, "C22": -0.1}, "work_function_eV": {"clean": 5.53, "with_it": 4.61}, "d_band_centre_of_the_bonded_atoms_when_clean_eV": -2.04, "largest_move_of_a_slab_atom_Å": 0.19, "wavenumbers_cm-1": "171i 50 68 90 105 136 141 155 171 177 213 237 304 312 388 402 436 457 523 573 580 609 614 715 729 730 735 785 803 828 863 901 905 908 922 941 962 971 997 1020 1027 1039 1043 1086 1107 1158 1167 1181 1222 1278 1308 1332 1336 1365 1376 1397 2339 2852 2885 2895 2942 2961 2968 3029 3065 3068 3075 3083 3092"}}, "notes": ["Whatever has over nine atoms other than H is in a wider cell than the rest. Each energy is taken against its own cell's clean slab.", "Another path has a saddle in rev-vdW-DF2, at +1.40 eV from this top.", "Past the top further bonds part, to give Ir(C2H4)* + (Cp)* + C2H4*, so the path doesn't end at the equation's products, and any backward rate follows only from detailed balance."], "doubts": ["Some of these results are doubtful; see the notes after them."], "notes_on_the_results": {"doubts": ["Ir(C2H4)2(Cp)* has a ring that lies on the slab, and holds its Ir by only one carbon, so it's well on the way to splitting.", "Ir(C2H4)(Cp)* has a ring that lies on the slab, and holds its Ir by only one carbon, so it's well on the way to splitting.", "On PET-MAD the molecule broke as it landed in 14 of 112 tries, so it probably also has a faster way to split than this one."]}, "run_times": ["a search for a fragment's poses with the learned potential PET-MAD (143 atoms): 3,011 s on 16 vCPUs (Intel Xeon).", "a search for a step's saddles with the learned potential PET-MAD, 2 runs (143 atoms): 1,935 to 4,381 s each on 16 vCPUs (Intel Xeon).", "rev-vdW-DF2 search for a saddle and its ends in our DFT code, with the learned potential PET-MAD choosing the steps, 3 runs (143 atoms): 1,988 to 11,949 s each on 16 vCPUs (AMD EPYC, Intel Xeon).", "rev-vdW-DF2 relaxation of a slab in our DFT code (120 atoms): 117 s on 16 vCPUs (AMD EPYC).", "rev-vdW-DF2 single point on a slab in our DFT code, with a search for lower electronic states, 3 runs (120 to 143 atoms): 104 to 784 s each on 16 vCPUs (AMD EPYC).", "r²SCAN+rVV10 single point on a slab in our DFT code, with a search for lower electronic states, 2 runs (120 to 143 atoms): 311 to 644 s each on 16 vCPUs (AMD EPYC, Intel Xeon).", "optB88-vdW single point on a slab in our DFT code, with a search for lower electronic states, 2 runs (120 to 143 atoms): 112 to 120 s each on 16 vCPUs (AMD EPYC).", "RPBE single point on a slab in our DFT code, with a search for lower electronic states, 2 runs (120 to 143 atoms): 76 to 102 s each on 16 vCPUs (AMD EPYC, Intel Xeon).", "searches for saddles and their ends with a learned potential, and not DFT (143 atoms): 26 s on one shared H100.", "rev-vdW-DF2 relaxation of a held top in our DFT code, with the learned potential PET-MAD choosing the steps (143 atoms): 250 s on 16 vCPUs (AMD EPYC).", "rev-vdW-DF2 force constants of an adsorbate by finite differences in our DFT code, 4 runs (143 atoms): 1,938 to 3,040 s each on 16 vCPUs (AMD EPYC, Intel Xeon)."]}